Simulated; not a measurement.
{"formula": "Y2NiPtO6", "space_group": "P2_1/c", "property": "refractive index and optical absorption", "method": {"name": "r²SCAN+U by independent particles, moved to HSE06's gap, without excitons, local fields, phonons or spin–orbit coupling", "program": "dft", "known_error": "We have no test on magnets, and in our tests on 54 other crystals with direct gaps over 1.2 eV, it missed the refractive index measured below the gap by 3% on average."}, "notes": ["In a magnet one shift for all transitions is crude, and those within an ion's own shell, which colour many such crystals, are missing. If p, d or f levels of Pt form a band edge, spin–orbit coupling mixes them, which can brighten a weak or forbidden transition, though not one that parity forbids, and can shrink the spread between polarisations.", "The onsets share the error of HSE06's gap. In our tests on 44 magnetic insulators of 3d metals, HSE06 missed the measured gap, mostly an edge of absorption, by 0.7 eV on average, and was usually too wide.", "Coordinates of k are in the reciprocal axes of the conventional cell.", "The remaining notes are on the crystal's structure and ground state.", "In our tests on oxides of divalent Mn or Ni, the gap in r²SCAN with a U was mostly too narrow, by up to 1.8 eV.", "r²SCAN+U can choose the wrong magnetic order, or give one to a crystal that really has none."], "values": {"refractive_index_at_long_wavelengths": 2.25, "electronic_permittivity": 5.06, "refractive_index_at_589_nm": 2.33, "refractive_index_at_589_nm_by_polarisation": {"at 45° from c": 2.29, "at 10° from a": 2.32, "along b": 2.36}, "birefringence_at_long_wavelengths": 0.064, "birefringence_at_589_nm": 0.072, "abbe_number": 22, "onset_of_direct_absorption_at_1_per_μm_eV": 3.84, "onset_above_band_gap_eV": 0.35, "onset_of_direct_absorption_at_10_per_μm_eV": 4.23, "direct_absorption_at_589_nm_per_μm": 0, "efficiency_of_an_ideal_solar_cell_0.5_μm_thick_by_direct_absorption_percent": 0.2}, "structure": {"cell": {"a": 5.278, "b": 5.7, "c": 9.252, "beta": 124.73}, "sites": [["Y", "4e", 0.2736, 0.078, 0.7495], ["Ni", "2a", 0, 0, 0], ["Pt", "2d", 0.5, 0, 0.5], ["O", "4e", 0.1276, 0.047, 0.2513], ["O", "4e", 0.2456, 0.6907, 0.0594], ["O", "4e", 0.3799, 0.1956, 0.0607]], "relaxed_in": "r²SCAN+U (U = 2.4 eV on Ni)", "starting_structure": "a calculated one from the Alexandria database"}, "ground_state": {"method": "r²SCAN+U", "program": "dft", "energy_above_hull_meV_per_atom": 23, "magnetic_order": "ferromagnetic"}, "notes_on_the_results": {"notes": ["Every transition is moved up by 1.27 eV, which makes the least direct gap 3.65 eV, as in HSE06. The band gap in HSE06 is 3.49 eV, and without a phonon or the flip of a spin nothing is absorbed between the two.", "The transition across r²SCAN+U's least direct gap, at the zone-boundary point k = (0.5, 0.5, −0.5), is forbidden or nearly so: its Kane energy 2|p|²/m is under 0.01 eV. The first transition at that point whose mean Kane energy is 1 eV or more lies 1.87 eV higher.", "Some polarisation reaches 1 per μm at 3.80 eV, and at 3.92 eV all of them do, a spread of 0.12 eV. The first polarisation lies along b and the last nearly perpendicular to the bc plane, 90° apart.", "Up to 11 eV, the mean ε₂, smoothed, has peaks of 4.7 at 5.0 eV, 4.7 at 5.5 eV, 5.0 at 8.2 eV and 5.1 at 9.9 eV."]}, "run_times": {"this_property": ["HSE06 single point with band energies (20 atoms, 36 k-points, bands at 8 k-points, spin-polarised): 68 s on 16 vCPUs (AMD EPYC).", "r²SCAN+U single point with independent-particle optics, 2 runs (20 atoms, 192 k-points, spin-polarised): 67 s (1 k-point for the optics, 68 empty bands) and 22 min (93 empty bands) on 16 vCPUs (AMD EPYC).", "Together these used 6.5 vCPU-hours."]}}